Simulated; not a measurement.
{"series": "Ions by the loss of Cl from MCl5(OH2), in the gas", "what_changes": "the central atom, M", "about": "These values are gathered from the members' own records, and the series may have further members that aren't given here. A pair of members is compared in the methods that have both. The methods disagree on it if two put it in opposite orders, each by more than any stated margin, and it's otherwise too close to tell if one is within that margin. Signs are counted likewise. A percentage is null where the mean size is within the margin. Agreement between methods doesn't show that they're right.", "quantities": [{"quantity": "the threshold at 0 K of dissociative attachment, with the electron on what is lost, in eV"}, {"quantity": "the threshold at 0 K of dissociative ionisation, in eV", "methods_and_checks": ["A threshold is the least energy that an electron has to bring for the parts at rest, with no barrier or resonance calculated, and a negative one means that the step gives out energy. Single points in PySCF, in a triple-zeta basis with diffuse functions (quadruple zeta for CCSD(T)), on ωB97X-D3(BJ) structures, with a shared spin–orbit shift and, unless the value is vertical, zero-point energy. A member may never have been made. Each ion has the lowest form that any start reached. Other isomers weren't searched for, and may lie lower. The check that follows covers only the members that are marked as within it. On 16 measured thresholds of dissociative ionisation (of halomethanes, three hydrides and three carbonyls), ωB97M-V is off by a mean of 0.25 eV (2.1%), which passes the limit of 3% that was set beforehand, as do its trends."], "members": [{"member": "e⁻ + NbCl5(OH2) → NbCl4(OH2)⁺ + Cl + 2 e⁻", "ωB97M-V": 10.34, "PBE0-D3(BJ)": 10.32, "r²SCAN-D4": 10.38, "B2GP-PLYP-D3(BJ)": 10.31, "CCSD(T)": 10.33}, {"member": "e⁻ + TaCl5(OH2) → TaCl4(OH2)⁺ + Cl + 2 e⁻", "ωB97M-V": 10.49, "PBE0-D3(BJ)": 10.44, "r²SCAN-D4": 10.49, "B2GP-PLYP-D3(BJ)": 10.45, "CCSD(T)": 10.47}, {"member": "e⁻ + WCl5(OH2) → WCl4(OH2)⁺ + Cl + 2 e⁻", "ωB97M-V": 10.38, "PBE0-D3(BJ)": 10.36, "r²SCAN-D4": 10.4, "B2GP-PLYP-D3(BJ)": 10.35}], "agreement": {"margin": 0.05, "all methods": {"on_each_member's_sign": {"agree": 3, "disagree": 0}, "on_each_pair's_order": {"agree": 2, "disagree": 0, "too_close_to_tell": 1}}, "PBE0-D3(BJ) against ωB97M-V": {"on_each_member's_sign": {"agree": 3, "disagree": 0}, "on_each_pair's_order": {"agree": 2, "disagree": 0, "too_close_to_tell": 1}, "mean_difference": -0.03, "mean_absolute_difference_as_percent_of_the_mean_size": 0.3, "mean_absolute_difference_in_changes_between_members_as_percent_of_their_mean_size": 20.0}, "r²SCAN-D4 against ωB97M-V": {"on_each_member's_sign": {"agree": 3, "disagree": 0}, "on_each_pair's_order": {"agree": 2, "disagree": 0, "too_close_to_tell": 1}, "mean_difference": 0.02, "mean_absolute_difference_as_percent_of_the_mean_size": 0.2, "mean_absolute_difference_in_changes_between_members_as_percent_of_their_mean_size": 26.7}, "B2GP-PLYP-D3(BJ) against ωB97M-V": {"on_each_member's_sign": {"agree": 3, "disagree": 0}, "on_each_pair's_order": {"agree": 2, "disagree": 0, "too_close_to_tell": 1}, "mean_difference": -0.0333, "mean_absolute_difference_as_percent_of_the_mean_size": 0.3, "mean_absolute_difference_in_changes_between_members_as_percent_of_their_mean_size": 6.7}, "CCSD(T) against ωB97M-V": {"on_each_member's_sign": {"agree": 2, "disagree": 0}, "on_each_pair's_order": {"agree": 1, "disagree": 0}, "mean_difference": -0.015, "mean_absolute_difference_as_percent_of_the_mean_size": 0.1, "mean_absolute_difference_in_changes_between_members_as_percent_of_their_mean_size": 6.7}}}, {"quantity": "the threshold at 0 K of dissociative attachment, with the electron on what remains, in eV"}]}